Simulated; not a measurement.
{"material": "amorphous SiO₂/largely crystalline HfO₂ with an oxide layer of Sm, at 3.6×10¹⁴ cations/cm²", "family": "thinner and thicker dipole layers between amorphous silica and largely crystalline hafnia", "design": {"dopant": "Sm", "codopant": null, "share": 50, "cations": 4}, "added_cations_1e14_per_cm2": {"Sm": 3.63}, "method": "Learned potentials made this structure. NEP89 quenched the two films, and PET-MAD relaxed them, and then, with every mass set to 25 u, melted the middle of the stack at 5000 K, held it at 3200 K for 4.5 ps, cooled it to 1400 K in 9 ps and then to 100 K, and relaxed it. r²SCAN in our DFT code at 500 eV (PAW, Γ point, dipole correction) then relaxed it for up to 12 steps, towards 0.12 eV/Å. Atoms tagged 0 stayed where the potentials put them, and those tagged 2 moved as one body. The undoped stacks' and crystalline oxides' values were calculated beforehand in our DFT code, with the same PAW files. A threshold shift is the vacuum step of a blank, which is the same stack with a layer of HfO₂, less this stack's. The learned potential is poor for open 4f shells, so it melted Y in place of Sm, and only the DFT relaxation tells the two apart. There Sm is trivalent, with its 4f electrons held in the core, so their levels are left out of the gap. The blank's layer has as many cations as this one. What HSE06 adds to the blank is taken from a blank with eight. No cell was tested for whether bonds still join the silica to the hafnia.", "check_against_measurements": "At this dose the method failed its check. With La, Al and Y, mean shifts from the blank were 0.165 V off, where predicting no shift gives 0.166, though the three came out in the measured order. From the stack with no layer, which wasn't the check's zero, they were 0.05 V off. The measured values were interpolated or scaled from other doses, and the other elements and quantities are unchecked at this one. No measured shift was compared for Sm.", "limits": "There is no silicon channel, gate metal or fixed charge, and the layer was put at the interface by hand. The potentials have no explicit long-range electrostatics. PET-MAD's energies favour large dipoles more than r²SCAN's do, so it probably exaggerates differences between layers. The slab's free faces can set its gap. The melt's height is fixed by an assumed volume for each oxide, which the added thickness mostly repeats.", "note": "This is one small glass. Its step scatters from glass to glass by 0.6 to 1.2 V, depending on the layer, so only the mean of many is a prediction. A state's shares are as our DFT code divides it among the atoms, and another division would give other shares.", "caution": "Some of these results are doubtful; see the notes after them.", "zero_of_the_shifts": "The blank only adds HfO₂ to HfO₂, which should shift nothing, yet its vacuum step lies 0.21 ± 0.05 V from that of the stack with no layer, for an unknown cause. So the zero of these shifts is unsure by about that much, and those from the blank were mostly more negative than the measured ones.", "threshold_shift_of_all_cells_V": {"mean": -0.344, "standard_error": 0.074, "cells": 128, "mean_from_the_stack_with_no_layer": -0.13}, "r2SCAN": {"vacuum_step_hafnia_less_silica_eV": -1.782, "slab_gap_eV": 4.201, "highest_filled_state_shares": {"O": 0.94, "Si": 0.0, "Hf": 0.05, "Sm": 0.01}, "lowest_empty_state_shares": {"O": 0.52, "Si": 0.04, "Hf": 0.42, "Sm": 0.02}, "threshold_shift_V": -0.036, "largest_force_left_eV_per_angstrom": 0.108, "dopants": {"Sm": {"effective_coordination_number": 5.36, "oxygen_bond_angstrom": 2.319, "share_of_its_oxygens_on_Si": 0.58, "share_of_its_oxygens_on_Hf": 0.58}}, "Si_O_Si_bridges": 41, "oxygens_on_one_Si": 14, "O_O_bonds": 0}, "structure_from_the_learned_potentials": {"cell_angstrom": [10.5, 10.5, 28.0], "elements": "O O O Si O O Si Si O O O O O O Si O O Si Si O O O Si O O Si Si Si Si O O O Si Si O O O O O O O O O Si O Si O O O O O O Si Si Si O Si O Si O Si O O Si O Si Si O O O O O O O Hf Hf O O O Hf O O O Hf O Hf Hf O O O O Hf O Hf O O Hf O Hf O Hf O O Hf O Hf O O O O O O Hf O O O O Hf Hf Hf O O O O O Hf O Hf O O O Hf Hf Hf O O Hf O Hf O O O O O O Sm O Sm O Sm O Sm O O", "tags": "0101010001001100011110011111000000101000011100110011001110000000111100112121111221111222211111112111122221221222211122112221111212112112212211211111111111", "positions_angstrom": [[1.491, 1.993, 8.799], [2.218, 4.403, 10.106], [9.067, 2.102, 5.294], [6.537, 7.094, 17.118], [9.126, 8.83, 7.451], [1.173, 4.573, 14.81], [10.117, 4.784, 8.175], [3.852, 3.66, 6.462], [1.049, 8.034, 7.518], [4.532, 8.573, 10.361], [8.272, 7.332, 5.451], [5.706, 0.946, 8.02], [7.297, 2.289, 9.62], [0.325, 10.169, 8.864], [5.2, 6.271, 7.077], [8.322, 10.027, 5.256], [3.523, 3.583, 8.023], [0.758, 0.898, 9.779], [2.472, 5.793, 10.952], [10.142, 3.777, 12.169], [7.649, 8.089, 11.64], [2.605, 4.09, 5.55], [10.39, 8.672, 8.454], [8.359, 9.917, 14.377], [1.023, 5.961, 11.704], [9.665, 2.248, 12.004], [6.82, 2.371, 11.134], [10.225, 5.121, 11.297], [1.323, 4.971, 5.925], [8.034, 4.657, 5.647], [4.728, 7.453, 6.071], [4.507, 6.543, 8.524], [7.152, 0.854, 8.772], [3.943, 8.838, 6.367], [2.513, 7.072, 9.942], [4.949, 4.838, 6.373], [10.025, 4.727, 9.754], [9.481, 3.463, 7.471], [6.614, 1.457, 5.575], [8.233, 0.871, 7.553], [0.058, 4.29, 5.185], [7.299, 10.208, 9.841], [1.622, 0.298, 11.019], [3.772, 7.831, 9.2], [1.112, 4.947, 7.553], [1.286, 8.006, 5.905], [10.007, 1.648, 10.546], [3.59, 2.312, 10.368], [4.82, 10.1, 5.94], [6.773, 6.34, 7.338], [9.066, 6.181, 11.7], [9.9, 7.924, 9.836], [9.26, 3.594, 5.854], [5.319, 1.043, 6.43], [2.666, 3.089, 9.277], [0.289, 9.596, 14.598], [4.502, 2.563, 11.658], [9.29, 6.03, 7.536], [9.034, 8.709, 5.827], [0.013, 8.662, 5.177], [8.076, 6.075, 6.454], [2.578, 8.879, 5.517], [1.52, 6.485, 5.428], [8.101, 0.973, 5.93], [5.616, 1.276, 11.581], [9.491, 8.815, 13.975], [9.16, 7.79, 11.271], [10.05, 8.778, 12.359], [3.565, 8.89, 7.946], [4.25, 2.17, 6.034], [5.78, 3.613, 11.409], [8.034, 2.29, 12.22], [6.927, 5.441, 22.116], [0.598, 7.159, 15.995], [4.215, 5.678, 22.216], [1.918, 7.114, 17.457], [4.558, 0.132, 16.368], [0.592, 1.859, 16.31], [9.165, 9.872, 17.085], [4.331, 1.775, 22.256], [8.239, 0.326, 22.258], [9.055, 7.3, 14.258], [7.834, 3.98, 18.984], [9.876, 9.179, 18.752], [6.022, 3.344, 16.563], [6.996, 7.368, 21.43], [1.432, 3.634, 20.647], [5.293, 7.391, 22.649], [0.012, 3.558, 22.236], [6.031, 0.604, 18.681], [8.082, 6.75, 17.521], [10.079, 5.651, 15.234], [3.747, 2.74, 13.056], [1.223, 10.4, 12.896], [8.227, 1.414, 19.835], [3.178, 8.546, 17.365], [9.589, 9.148, 22.051], [0.172, 7.326, 18.762], [4.032, 4.968, 18.506], [8.345, 4.697, 14.657], [1.547, 3.557, 16.691], [8.055, 8.126, 22.823], [8.342, 6.251, 20.285], [9.205, 5.178, 21.81], [5.722, 2.025, 20.823], [4.021, 1.374, 14.881], [2.745, 2.184, 21.174], [4.925, 5.465, 20.401], [0.925, 10.246, 18.862], [2.36, 5.09, 21.653], [3.009, 0.067, 22.415], [8.514, 9.082, 20.341], [6.417, 3.946, 20.668], [5.934, 1.469, 14.383], [3.496, 9.796, 20.006], [2.232, 3.685, 18.655], [10.288, 6.838, 22.296], [4.204, 9.005, 21.886], [6.868, 3.295, 14.87], [4.588, 9.669, 18.21], [4.662, 3.725, 22.73], [5.523, 0.086, 22.376], [8.05, 3.365, 21.714], [8.099, 1.898, 16.264], [3.217, 2.968, 15.7], [9.139, 5.489, 18.588], [5.319, 3.465, 18.919], [9.416, 1.87, 21.593], [3.523, 5.62, 12.144], [0.237, 0.42, 22.203], [2.608, 6.383, 19.292], [6.903, 2.32, 18.058], [6.859, 0.185, 20.75], [9.615, 0.705, 15.754], [10.369, 1.37, 13.188], [2.908, 7.418, 22.112], [1.718, 0.288, 20.682], [6.179, 8.646, 17.52], [1.324, 6.895, 20.904], [5.829, 8.839, 20.483], [0.401, 1.949, 20.186], [0.037, 5.127, 20.175], [0.866, 8.864, 21.019], [2.887, 0.172, 13.774], [6.504, 7.23, 15.518], [6.928, 6.563, 13.527], [5.669, 4.74, 14.112], [5.998, 9.491, 11.436], [5.46, 6.131, 17.784], [3.455, 4.723, 14.124], [10.288, 4.72, 17.084], [6.316, 9.525, 15.244], [2.893, 5.446, 16.766], [5.808, 8.578, 13.457]]}, "structure_after_r2SCAN": {"cell_angstrom": [10.5, 10.5, 28.0], "elements": "O O O Si O O Si Si O O O O O O Si O O Si Si O O O Si O O Si Si Si Si O O O Si Si O O O O O O O O O Si O Si O O O O O O Si Si Si O Si O Si O Si O O Si O Si Si O O O O O O O Hf Hf O O O Hf O O O Hf O Hf Hf O O O O Hf O Hf O O Hf O Hf O Hf O O Hf O Hf O O O O O O Hf O O O O Hf Hf Hf O O O O O Hf O Hf O O O Hf Hf Hf O O Hf O Hf O O O O O O Sm O Sm O Sm O Sm O O", "tags": "0101010001001100011110011111000000101000011100110011001110000000111100112121111221111222211111112111122221221222211122112221111212112112212211211111111111", "positions_angstrom": [[1.491, 1.993, 8.799], [2.189, 4.403, 10.086], [9.067, 2.102, 5.294], [6.611, 7.003, 17.026], [9.126, 8.83, 7.451], [1.201, 4.432, 14.742], [10.117, 4.784, 8.175], [3.852, 3.66, 6.462], [1.049, 8.034, 7.518], [4.47, 8.551, 10.367], [8.272, 7.332, 5.451], [5.706, 0.946, 8.02], [7.327, 2.305, 9.582], [0.31, 10.168, 8.868], [5.2, 6.271, 7.077], [8.322, 10.027, 5.256], [3.523, 3.583, 8.023], [0.766, 0.892, 9.771], [2.483, 5.796, 10.912], [10.221, 3.755, 12.162], [7.692, 8.079, 11.568], [2.605, 4.09, 5.55], [10.39, 8.672, 8.454], [8.462, 9.873, 14.234], [1.052, 5.955, 11.71], [9.705, 2.238, 12.007], [6.858, 2.438, 11.092], [10.266, 5.101, 11.288], [1.323, 4.971, 5.925], [8.034, 4.657, 5.647], [4.728, 7.453, 6.071], [4.507, 6.543, 8.524], [7.152, 0.854, 8.772], [3.943, 8.838, 6.367], [2.465, 7.063, 9.888], [4.949, 4.838, 6.373], [10.029, 4.709, 9.753], [9.481, 3.463, 7.471], [6.614, 1.457, 5.575], [8.233, 0.871, 7.553], [0.058, 4.29, 5.185], [7.366, 10.218, 9.831], [1.656, 0.294, 10.989], [3.744, 7.819, 9.183], [1.112, 4.947, 7.553], [1.286, 8.006, 5.905], [10.02, 1.63, 10.55], [3.609, 2.344, 10.35], [4.82, 10.1, 5.94], [6.773, 6.34, 7.338], [9.089, 6.146, 11.684], [9.939, 7.862, 9.798], [9.26, 3.594, 5.854], [5.319, 1.043, 6.43], [2.659, 3.091, 9.267], [0.382, 9.518, 14.534], [4.538, 2.627, 11.618], [9.29, 6.03, 7.536], [9.034, 8.709, 5.827], [0.013, 8.662, 5.177], [8.076, 6.075, 6.454], [2.578, 8.879, 5.517], [1.52, 6.485, 5.428], [8.101, 0.973, 5.93], [5.656, 1.356, 11.534], [9.582, 8.743, 13.902], [9.197, 7.756, 11.225], [10.124, 8.716, 12.29], [3.565, 8.89, 7.946], [4.25, 2.17, 6.034], [5.813, 3.682, 11.336], [8.067, 2.342, 12.194], [6.987, 5.373, 22.004], [0.741, 7.062, 15.839], [4.275, 5.61, 22.104], [2.001, 7.043, 17.346], [4.578, 0.117, 16.319], [0.681, 1.75, 16.254], [9.226, 9.77, 16.951], [4.392, 1.708, 22.144], [8.299, 0.259, 22.146], [9.14, 7.24, 14.205], [7.914, 3.908, 18.87], [9.926, 9.097, 18.633], [6.106, 3.248, 16.463], [7.057, 7.301, 21.318], [1.493, 3.566, 20.535], [5.354, 7.323, 22.537], [0.073, 3.491, 22.123], [6.123, 0.515, 18.57], [8.167, 6.696, 17.426], [10.154, 5.56, 15.151], [3.786, 2.753, 13.019], [1.277, 10.368, 12.856], [8.294, 1.352, 19.727], [3.292, 8.441, 17.253], [9.65, 9.081, 21.939], [0.241, 7.259, 18.634], [4.104, 4.888, 18.407], [8.439, 4.59, 14.591], [1.595, 3.461, 16.618], [8.116, 8.059, 22.711], [8.402, 6.184, 20.173], [9.266, 5.11, 21.698], [5.782, 1.957, 20.711], [4.084, 1.341, 14.816], [2.806, 2.117, 21.062], [4.986, 5.398, 20.289], [0.97, 10.167, 18.751], [2.421, 5.023, 21.541], [3.07, -0.0, 22.303], [8.574, 9.014, 20.229], [6.477, 3.879, 20.556], [5.989, 1.379, 14.292], [3.552, 9.743, 19.898], [2.308, 3.618, 18.562], [10.349, 6.77, 22.184], [4.265, 8.937, 21.773], [6.966, 3.191, 14.784], [4.646, 9.607, 18.124], [4.723, 3.658, 22.618], [5.583, 0.018, 22.264], [8.11, 3.298, 21.602], [8.171, 1.784, 16.174], [3.285, 2.904, 15.672], [9.204, 5.42, 18.491], [5.393, 3.389, 18.818], [9.477, 1.802, 21.481], [3.586, 5.643, 12.051], [0.298, 0.353, 22.091], [2.673, 6.315, 19.184], [6.993, 2.238, 17.96], [6.919, 0.118, 20.638], [9.707, 0.628, 15.65], [10.396, 1.338, 13.186], [2.968, 7.351, 21.999], [1.779, 0.221, 20.57], [6.222, 8.539, 17.461], [1.385, 6.828, 20.792], [5.89, 8.772, 20.37], [0.459, 1.885, 20.072], [0.1, 5.063, 20.063], [0.927, 8.797, 20.907], [2.947, 0.15, 13.697], [6.579, 7.126, 15.436], [6.988, 6.457, 13.374], [5.761, 4.599, 14.029], [5.976, 9.525, 11.442], [5.557, 6.01, 17.678], [3.508, 4.788, 14.147], [10.361, 4.654, 17.003], [6.413, 9.493, 15.214], [2.974, 5.378, 16.657], [5.81, 8.49, 13.425]]}, "notes_on_the_results": {"known_limit": "Where our DFT code holds a lanthanide's 4f shell in the core, it uses pslibrary's PAW files with an added f projector. That projector was set by agreement with VASP, so a repeat in VASP isn't wholly independent. "}, "run_times": ["melt and quench of 2 cells with the learned potential PET-MAD, 64 runs (154 atoms): 2,962 to 6,970 s each on 4 vCPUs (AMD EPYC).", "r²SCAN relaxation in our DFT code, 128 runs (154 atoms): 125 to 928 s each on 16 vCPUs (AMD EPYC, Intel Xeon).", "HSE06 single point in our DFT code, 4 runs (154 atoms): 391 to 704 s each on 16 vCPUs (AMD EPYC, Intel Xeon)."]}